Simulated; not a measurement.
{"formula": "Li2AgThCl8", "space_group": "P-1", "property": "effective masses", "method": {"name": "r²SCAN+rVV10 without spin–orbit coupling or phonons, as the bare bands' conductivity masses, averaged over each edge's carriers at 300 K", "program": "The DFT code and BoltzTraP2 26.3.1"}, "notes": ["A carrier's mass is the harmonic mean over directions.", "The distance to the next band is the least at one k-point, among the states within 0.1 eV of the edge.", "The moments are held in their order, which a real crystal may have lost at 300 K. Another order, even of nearly the same energy, can halve or double a heavy mass.", "Values are capped at 50 mₑ. A heavier mass is only rough, and the interpolation's noise can make it far too light.", "In reality an actinide's 5f bands are much changed by spin–orbit coupling and by correlation, which are left out, so the figures for any edge that is made of them are only a rough guide.", "The remaining notes are on the crystal's structure and ground state.", "Without a U, the gap in r²SCAN+rVV10 of a compound with moments on an open d shell can be several times too narrow.", "r²SCAN+rVV10 can choose the wrong magnetic order, or give one to a crystal that really has none."], "caution": "Some of these results are doubtful; see the notes after them.", "structure": {"cell": {"a": 6.054, "b": 6.279, "c": 7.701, "alpha": 87.94, "beta": 88.17, "gamma": 85.14}, "sites": [["Li", "2i", 0.4934, 0.4888, 0.2317], ["Ag", "1a", 0, 0, 0], ["Th", "1b", 0, 0, 0.5], ["Cl", "2i", 0.2299, 0.1624, 0.7588], ["Cl", "2i", 0.2644, 0.1727, 0.2605], ["Cl", "2i", 0.2703, 0.6435, 0.5041], ["Cl", "2i", 0.2582, 0.672, 0.0023]], "relaxed_in": "r²SCAN+rVV10", "starting_structure": "a calculated one from the Alexandria database"}, "values": {"electron_mass_mₑ": 9.2, "electron_masses_by_direction_mₑ": {"at 7° from [1−10]": 5.3, "at 15° from [11−1]": 8.8, "at 3° from [111]": 42}, "electron_density_of_states_mass_mₑ": 11, "effective_density_of_conduction_states_at_300_K_per_cm3": 9.2e+20, "distance_to_the_next_conduction_band_of_its_spin_eV": 3.49, "hole_mass_mₑ": 5.0, "hole_masses_by_direction_mₑ": {"at 3° from [1−10]": 2.2, "at 4° from [11−1]": 7.1, "at 9° from [111]": "over 50"}, "hole_density_of_states_mass_mₑ": 8.3, "effective_density_of_valence_states_at_300_K_per_cm3": 6e+20, "distance_to_the_next_valence_band_of_its_spin_eV": 0.27}, "ground_state": {"method": "r²SCAN+rVV10", "program": "dft", "energy_above_hull_meV_per_atom": 77, "magnetic_order": "antiferromagnetic"}, "notes_on_the_results": {"notes": ["Holes: 2.23 mₑ at 3° from [1−10], 7.06 at 4° from [11−1] and 140 at 9° from [111], with a harmonic mean of 5.03. Their density-of-states mass, with all bands and valleys, is 8.31 mₑ. At the edge's own wavevector, the next band of its spin lies 0.41 eV lower. Among the states within 0.1 eV of the edge, that vertical distance falls to about 0.27 eV.", "The gap of these bands, 0.62 eV, is well under HSE06's, 1.56, so their edges may be other states than the real ones, or have other shapes.", "The magnetic cell is twice as large as the crystal's primitive cell. That folds the bands, so the next band can be the same one, brought from another wavevector.", "The remaining notes are on the crystal's structure and ground state.", "The crystal's relaxation moved far from the starting structure.", "Started from a learned potential's guess instead, DFT relaxes the crystal into another form, with space group P-1 and 25.30 Å³ per atom, which is 4 meV per atom lower."], "on_the_method": {"known_error": "We have no test on magnets or on bands as narrow as its electrons' and holes', whose masses depend strongly on the functional, and whose real carriers often hop as small polarons."}}, "run_times": {"this_property": ["r²SCAN+rVV10 single point with band energies, 6 runs (24 atoms, 72 k-points, spin-polarised): from 39 s (bands at 2 k-points) to 7.1 min (bands at 309 k-points) on 16 vCPUs (Intel Xeon), summing to 18 min.", "BoltzTraP2, band interpolation and Boltzmann transport (24 atoms, 10 bands, 593 irreducible k-points): 8 s on 4 vCPUs (AMD EPYC).", "Together these used 4.9 vCPU-hours."]}}